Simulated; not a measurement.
{"formula": "CaCo4O8", "space_group": "C2/m", "property": "magnetic ground state among collinear orders", "method": {"name": "r²SCAN+U (U = 2.3 eV on Co)", "program": "dft", "known_error": "On oxides and halides with a U in our tests, it told rightly whether a magnet has a net moment or is an antiferromagnet in 158 of 184, missed measured ordered moments by 0.3 μB on average, and gave an order to 10 of 11 that really have none. Its competing phases and elements may have used any of our builds. Put on one zero, their energies agreed within 0.13 meV per atom in nine of ten, but about one magnetic run in fifty ended in another state."}, "notes": ["The moments are spins alone, and a site's is that within a sphere whose radius is about 0.4 of its atom's shortest bond.", "A label such as Co1 counts that element's sites, in the structure's order.", "In our tests on oxides, the gap in r²SCAN with a U missed measured ones by 0.5 eV on average, and was about as often too wide as too narrow."], "caution": "Some of these results are doubtful; see the notes after them.", "structure": {"cell": {"a": 12.432, "b": 2.866, "c": 8.7, "beta": 129.83}, "sites": [["Ca", "2a", 0, 0, 0], ["Co", "4i", 0.1407, 0, 0.4677], ["Co", "4i", 0.3355, 0, 0.1786], ["O", "4i", 0.0456, 0, 0.7556], ["O", "4i", 0.299, 0, 0.9327], ["O", "4i", 0.3407, 0, 0.6614], ["O", "4i", 0.3701, 0, 0.4097]], "relaxed_in": "r²SCAN+U (U = 2.3 eV on Co)", "starting_structure": "a calculated one from the Alexandria database"}, "values": {"magnetic_order": "antiferromagnetic", "kind_of_order_is_decided_in_this_method": true, "net_moment_μB_per_formula_unit": 0.0, "site_moments_μB": {"Co1": [0.17, -0.17], "Co2": [0.38, -0.38], "O4": [0.31, -0.31]}, "list_of_orders": [{"order": "spins opposed in all of the Co2–Co2 pairs at 2.78 Å, all at 4.25 Å and none at 6.46 Å (0.5 μB on only half of the Co)", "energy_meV_per_magnetic_atom": -11.2}, {"order": "spins opposed in all of the Co2–Co2 pairs at 2.78 Å, all at 4.25 Å and all at 6.46 Å (0.5 μB on only half of the Co)", "energy_meV_per_magnetic_atom": -11.0}, {"order": "spins opposed in none of the Co2–Co2 pairs at 2.78 Å, all at 4.25 Å and none at 6.46 Å (0.4 μB on only half of the Co)", "energy_meV_per_magnetic_atom": -9.7}, {"order": "parallel spins (0.5 μB on only half of the Co)", "energy_meV_per_magnetic_atom": 0}]}, "ground_state": {"method": "r²SCAN+U", "program": "dft", "energy_above_hull_meV_per_atom": 79}, "notes_on_the_results": {"notes": ["By their coarse meshes of k-points, the list's energies can be several meV off.", "Another structure of this formula, one from the Materials Project in space group C2/m too but 25% larger in volume, lies 41 meV per atom below the crystal.", "Spins are opposed in all of the Co2–Co2 pairs at 2.79 Å and in none at 2.87 Å. The spins form alternating (001) layers, 2.4 to 4.3 Å apart.", "This is the lowest state found from 18 collinear starts. The list's distances and energies, per magnetic atom, are from rougher runs with fewer k-points, on the structure relaxed from parallel spins. The order that ends lowest has all of Co2–Co2 at 2.78 Å, all of Co1–Co1 at 2.79 Å, all of Co2–Co2 at 4.25 Å and none at 6.46 Å opposed. With the two compared states relaxed and with the full k-points, this state lies 17.2 meV per magnetic atom below parallel spins. The list leaves out further states, from −9.5 up. The atoms that count as magnetic here are half of the Co.", "The electrons with a U may settle in several states, and this is the lowest that a search found in this cell. A run that starts from free atoms' orbitals, with high parallel spins, ends instead in a metal with moments of 2.8 μB. That lies 205 meV per atom above the lowest state that a search of the orbitals finds, with both on a starting guess that a learned potential had relaxed and DFT hadn't."]}}